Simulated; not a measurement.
{"material": "amorphous Y₅₆Hf₂₇Al₁₂Ta₅ oxide", "family": "amorphous high-κ oxides", "design": {"base": "Y", "second": "Hf", "second_percent": 27, "third": "Al", "third_percent": 12, "fourth": "Ta", "fourth_percent": 5, "nitrogen": 0}, "nominal_atomic_percent": {"Al": 4.47, "Hf": 10.06, "O": 62.76, "Ta": 1.86, "Y": 20.86}, "method": "One cell of this glass, which learned potentials quenched from the melt and DFT then relaxed. One cell's values scatter about the glass's. Springs kept the hot anions from pairing. So fast a quench leaves more disorder than a real glass has, and the composition may really crystallise or unmix. VASP then calculated the cells in r²SCAN+rVV10 at one k-point, without spin. A cell counts as relaxed if no force is over 0.15 eV/Å. A learned potential proposes how the ions follow a strain or a field, and directions in which it slides are pinned. That can leave one cell's modulus a fifth too high. The moduli are Voigt's averages, an upper bound. Neighbours are counted within 1.32 times the cation's usual distance to its three nearest anions, and their means are over the cations. The mean bond length averages each kind of bond's median. The formation energy is from the elements' crystals and molecules, whose runs had their own cutoff and k-meshes, with no correction. The electrons' responses are plain r²SCAN's. The spectrum is of independent electrons on a finer mesh, with the empty bands raised by HSE06's shift. Tauc's line is fitted where α is 30,000 to 200,000 per cm, and no gap is given where it ends well below the cells' lowest transitions. The index is at 633 nm, from ε∞ in a finite field, with that spectrum's dispersion.", "check_against_measurements": {"summary": "Against measurements on dense films and bulk glasses of oxides and oxynitrides, this method's mean error, and its root-mean-square error in a change, were: density 1% low and 5% (45 cases); Young's modulus 18% low and 21% (29 cases); index 1% high and 3% (34 cases); dielectric constant κ 3% low and 37% (76 cases); Tauc gap 13% low and 23% (31 cases, and 1 with no value). Over amorphous materials of all sorts, they were 1% high and 2% for 50 bond lengths, and 1% high and 13% for 53 coordination numbers. No formation energy or thermal conductivity was compared.", "properties": {"density": {"bar": "met", "least_change_taken_as_resolved": "12%"}, "Young's modulus": {"bar": "missed, with an error in a change of 21% (23% among films), against a bar of 11% and 64% for predicting no change", "least_change_taken_as_resolved": "26%"}, "refractive index": {"bar": "missed, with an error in a change of 4.1% among films, against a bar of 3.5% and 19% for predicting no change", "least_change_taken_as_resolved": "7%"}, "dielectric constant κ": {"bar": "missed, with an error in a change of 37% (45% among films), against a bar of 15% and 90% for predicting no change", "least_change_taken_as_resolved": "57%"}, "Tauc gap": {"bar": "missed, with an error in a change of 23%, against a bar of 9% and 39% for predicting no change", "least_change_taken_as_resolved": "26%"}, "mean bond length": {"bar": "missed, with an error in a change of 2.7% among films, against a bar of 2% and 22% for predicting no change", "least_change_taken_as_resolved": "4%"}, "mean coordination number": {"bar": "missed, with an error in a change of 13% (15% among films), against a bar of 10% and 69% for predicting no change", "least_change_taken_as_resolved": "17%"}}}, "atoms_in_the_cell": {"Al": 4, "Hf": 10, "O": 61, "Ta": 2, "Y": 20}, "density_g_per_cm3": 6.606, "youngs_modulus_gpa": 142.78, "mean_coordination": 6.389, "mean_bond_length_angstrom": 2.204, "formation_energy_ev_per_atom": -3.73, "bulk_modulus_gpa": 121.927, "shear_modulus_gpa": 54.712, "failures": [], "structure_from_the_learned_potential": {"cubic_cell_side_angstrom": 10.832, "positions_angstrom": {"Al": [[2.724, 3.787, 0.327], [4.72, 9.833, 6.774], [8.083, 4.908, 9.489], [10.644, 6.46, 9.545]], "Hf": [[4.808, 6.416, 5.859], [10.075, 4.658, 1.102], [7.847, 7.704, 0.025], [2.849, 0.564, 4.203], [8.371, 9.93, 2.282], [5.637, 2.812, 9.25], [8.122, 2.525, 3.719], [10.352, 9.436, 5.407], [2.319, 8.006, 4.41], [5.562, 9.807, 9.883]], "O": [[8.315, 5.832, 7.998], [3.973, 6.751, 4.066], [9.606, 0.17, 1.143], [9.949, 4.841, 9.707], [3.996, 3.963, 1.834], [9.303, 2.473, 6.942], [4.775, 1.479, 3.71], [6.25, 2.752, 0.499], [6.546, 9.194, 2.916], [6.383, 2.627, 7.339], [0.396, 8.976, 0.782], [8.144, 5.676, 0.292], [0.87, 4.123, 6.846], [9.195, 0.85, 9.239], [4.168, 10.124, 8.389], [9.379, 4.731, 5.196], [8.299, 4.118, 2.354], [7.399, 1.339, 5.253], [3.952, 2.773, 7.95], [9.34, 7.57, 5.528], [6.456, 9.71, 6.574], [4.591, 10.346, 0.672], [9.869, 2.767, 0.487], [1.293, 3.858, 1.604], [3.912, 8.335, 6.188], [7.346, 1.055, 2.476], [1.661, 3.462, 9.68], [10.238, 5.984, 2.693], [3.82, 2.378, 10.51], [6.303, 0.795, 9.36], [0.943, 1.44, 7.703], [3.843, 8.143, 10.094], [1.194, 8.283, 6.14], [4.231, 0.378, 5.842], [8.943, 10.078, 4.141], [3.471, 5.295, 10.333], [2.365, 2.55, 4.578], [2.3, 7.64, 2.131], [6.737, 6.512, 5.898], [2.475, 0.718, 2.221], [6.061, 4.957, 9.542], [1.565, 6.088, 4.544], [10.071, 2.181, 3.696], [6.34, 6.267, 2.985], [1.033, 6.532, 8.308], [1.035, 0.074, 5.009], [9.426, 7.84, 9.552], [9.331, 9.796, 7.125], [4.118, 6.371, 7.893], [3.976, 4.623, 5.717], [6.771, 3.803, 4.679], [0.373, 6.342, 0.385], [1.653, 9.652, 9.242], [5.81, 6.936, 0.555], [1.203, 0.745, 10.715], [7.885, 3.188, 9.288], [3.592, 9.486, 3.694], [8.944, 8.032, 1.725], [7.357, 9.68, 0.218], [6.455, 7.999, 9.147], [0.425, 8.547, 3.642]], "Ta": [[4.771, 6.494, 9.754], [0.368, 7.545, 1.978]], "Y": [[7.881, 4.131, 6.621], [2.471, 8.206, 8.018], [7.913, 0.824, 7.406], [10.441, 10.079, 9.818], [2.56, 1.149, 8.957], [8.057, 1.524, 0.146], [0.345, 2.277, 5.73], [2.718, 4.493, 3.599], [10.441, 2.739, 8.945], [2.583, 4.498, 8.008], [7.924, 7.927, 7.234], [2.416, 9.754, 0.639], [8.268, 6.101, 3.931], [0.424, 1.609, 1.778], [6.294, 4.78, 1.455], [6.18, 10.688, 4.407], [0.091, 6.03, 6.099], [4.964, 7.867, 2.455], [4.681, 1.632, 1.567], [4.959, 2.645, 5.719]]}}, "structure_relaxed_by_dft": {"cubic_cell_side_angstrom": 10.798, "positions_angstrom": {"Al": [[2.731, 3.765, 0.326], [4.706, 9.796, 6.751], [8.065, 4.882, 9.451], [10.604, 6.433, 9.51]], "Hf": [[4.793, 6.394, 5.815], [10.048, 4.638, 1.097], [7.82, 7.659, 0.048], [2.844, 0.562, 4.185], [8.335, 9.9, 2.277], [5.621, 2.812, 9.23], [8.103, 2.54, 3.708], [10.314, 9.415, 5.399], [2.299, 7.979, 4.41], [5.553, 9.766, 9.856]], "O": [[8.379, 5.806, 7.957], [3.94, 6.711, 4.027], [9.578, 0.164, 1.149], [9.93, 4.81, 9.697], [3.997, 3.947, 1.837], [9.268, 2.481, 6.916], [4.763, 1.462, 3.71], [6.239, 2.768, 0.501], [6.495, 9.192, 2.876], [6.359, 2.64, 7.315], [0.38, 8.965, 0.779], [8.124, 5.644, 0.29], [0.84, 4.101, 6.856], [9.16, 0.851, 9.206], [4.154, 10.072, 8.365], [9.337, 4.69, 5.145], [8.277, 4.124, 2.353], [7.375, 1.375, 5.244], [3.942, 2.765, 7.928], [9.303, 7.551, 5.497], [6.445, 9.676, 6.559], [4.588, 10.294, 0.68], [9.839, 2.751, 0.498], [1.308, 3.847, 1.595], [3.9, 8.308, 6.146], [7.317, 1.066, 2.469], [1.672, 3.43, 9.647], [10.224, 5.961, 2.69], [3.823, 2.36, 10.483], [6.27, 0.796, 9.331], [0.936, 1.404, 7.657], [3.835, 8.11, 10.083], [1.174, 8.271, 6.138], [4.201, 0.37, 5.831], [8.86, 10.049, 4.159], [3.491, 5.26, 10.294], [2.373, 2.547, 4.573], [2.295, 7.598, 2.123], [6.724, 6.455, 5.919], [2.485, 0.721, 2.199], [6.081, 4.953, 9.453], [1.541, 6.074, 4.565], [10.048, 2.171, 3.668], [6.323, 6.304, 2.99], [1.039, 6.5, 8.282], [1.015, 0.078, 4.967], [9.392, 7.809, 9.533], [9.317, 9.761, 7.132], [4.114, 6.369, 7.852], [3.934, 4.619, 5.731], [6.699, 3.812, 4.621], [0.38, 6.328, 0.377], [1.66, 9.611, 9.223], [5.812, 6.9, 0.554], [1.191, 0.747, 10.663], [7.87, 3.162, 9.269], [3.559, 9.449, 3.665], [8.908, 7.99, 1.751], [7.342, 9.647, 0.216], [6.434, 7.951, 9.117], [0.414, 8.531, 3.637]], "Ta": [[4.781, 6.477, 9.706], [0.367, 7.523, 1.966]], "Y": [[7.824, 4.14, 6.575], [2.468, 8.176, 7.99], [7.88, 0.845, 7.394], [10.406, 10.04, 9.752], [2.56, 1.148, 8.915], [8.035, 1.517, 0.151], [0.34, 2.274, 5.702], [2.697, 4.5, 3.577], [10.417, 2.722, 8.905], [2.578, 4.499, 7.983], [7.911, 7.903, 7.23], [2.406, 9.729, 0.625], [8.255, 6.125, 3.905], [0.427, 1.59, 1.775], [6.258, 4.765, 1.505], [6.196, 10.656, 4.408], [0.053, 5.997, 6.114], [4.905, 7.872, 2.417], [4.691, 1.61, 1.571], [4.914, 2.641, 5.7]]}}, "run_times": ["melt and quench on the learned potential PET-MAD-S 1.6 (with VASP's single points, to correct its pressure), 6 runs (97 to 104 atoms): 6,621 to 14,357 s each on 4 vCPUs (AMD EPYC).", "r²SCAN+rVV10 relaxation in VASP, 6 runs (97 to 104 atoms): 235 to 713 s each on 16 vCPUs (AMD EPYC, Intel Xeon).", "r²SCAN response to a field in VASP, 4 runs (97 to 102 atoms): 1,579 to 2,230 s each on 16 vCPUs (AMD EPYC, Intel Xeon).", "r²SCAN+rVV10 force constants in VASP, 4 runs (97 to 102 atoms): 357 to 1,677 s each on 16 vCPUs (AMD EPYC, Intel Xeon).", "r²SCAN+rVV10 elastic constants in VASP, 6 runs (97 to 104 atoms): 895 to 1,489 s each on 16 vCPUs (AMD EPYC, Intel Xeon).", "HSE06 levels in VASP, 4 runs (97 to 102 atoms): 159 to 689 s each on 16 vCPUs (AMD EPYC, Intel Xeon).", "r²SCAN optical spectrum in VASP, 4 runs (97 to 102 atoms): 713 to 839 s each on 16 vCPUs (Intel Xeon)."]}